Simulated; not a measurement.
{"formula": "RaIn2F8", "space_group": "C2/m", "property": "spin–orbit splittings at the band edges", "method": {"name": "r²SCAN with spin–orbit coupling", "program": "dft", "known_error": "In our tests on 11 semiconductors with no atom heavier than tellurium, r²SCAN's split-off energies were typically 5% under the measured ones (in Carrier and Wei, arXiv:cond-mat/0403409), while its gaps are usually too narrow, and its spin splittings have had only one test against measurement (Sakano et al., arXiv:1205.3005)."}, "notes": ["The bands, and so the gap, were made self-consistent with spin–orbit coupling, with no atom moved.", "The crystal has an inversion, which with time reversal keeps every level twofold, so no band's spins are split.", "The remaining notes are on the crystal's structure and ground state.", "Nearly all the compounds of Ra from which the hull is built are copies of like elements' compounds, so a missing competing phase is likelier than usual.", "The gap of a halide in r²SCAN is typically 25 to 35% too narrow, by our tests."], "values": {"r²SCAN_gap_without_the_coupling_eV": 4.49, "r²SCAN_gap_with_the_coupling_eV": 4.5, "valence_top_at": "Γ", "conduction_bottom_at": "Γ", "valence_spin_splitting_meV": 0, "valence_spin_splitting_coefficient_α_eV_Å": 0, "conduction_spin_splitting_meV": 0, "conduction_spin_splitting_coefficient_α_eV_Å": 0}, "structure": {"cell": {"a": 6.756, "b": 10.429, "c": 4.202, "beta": 97.73}, "sites": [["Ra", "2a", 0, 0, 0], ["In", "4h", 0, 0.3268, 0.5], ["F", "4g", 0, 0.2696, 0], ["F", "4i", 0.4031, 0, 0.234], ["F", "8j", 0.1883, 0.1439, 0.5557]], "relaxed_in": "r²SCAN", "starting_structure": "a guess, made by putting other elements into another crystal's structure, with its cell estimated from like compounds, by learned potentials and a fit to DFT's volumes"}, "ground_state": {"method": "r²SCAN", "program": "dft", "energy_above_hull_meV_per_atom": 2, "magnetic_order": "none"}, "notes_on_the_results": {"notes": ["Without the coupling, neither edge is a threefold level that lies clear of the other bands, so no split-off energy is given."]}, "run_times": {"this_property": ["r²SCAN+SOC single point with band energies (11 atoms, 72 k-points, with a search for the band edges over many further k-points): 61 s on 16 vCPUs (Intel Xeon)."]}}